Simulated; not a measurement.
{"formula": "CuNiF5", "space_group": "Immm", "property": "magnetic ground state among collinear orders", "method": {"name": "r²SCAN+U (U = 2.4 eV on Ni)", "program": "dft", "known_error": "On oxides and halides with a U in our tests, it told rightly whether a magnet has a net moment or is an antiferromagnet in 158 of 184, missed measured ordered moments by 0.3 μB on average, and gave an order to 10 of 11 that really have none. Its competing phases and elements may have used any of our builds. Put on one zero, their energies agreed within 0.13 meV per atom in nine of ten, but about one magnetic run in fifty ended in another state."}, "notes": ["The moments are spins alone, and a site's is that within a sphere whose radius is about 0.4 of its atom's shortest bond.", "A label such as F2 counts that element's sites, in the structure's order."], "caution": "Some of these results are doubtful; see the notes after them.", "structure": {"cell": {"a": 3.607, "b": 6.17, "c": 7.53}, "sites": [["Cu", "2a", 0, 0, 0], ["Ni", "2c", 0.5, 0.5, 0], ["F", "2b", 0, 0.5, 0.5], ["F", "4g", 0, 0.3079, 0], ["F", "4i", 0, 0, 0.2492]], "relaxed_in": "r²SCAN+U (U = 2.4 eV on Ni)", "starting_structure": "a calculated one from the Alexandria database"}, "values": {"magnetic_order": "antiferromagnetic", "kind_of_order_is_decided_in_this_method": true, "net_moment_μB_per_formula_unit": 0.0, "site_moments_μB": {"Cu": [1.14, -1.14], "Ni": [1.68, -1.68], "F2": [0.11, -0.11], "F3": [0.08, -0.08]}, "list_of_orders": [{"order": "the ground state's order (spins opposed in half of the Cu–Ni pairs at 3.59 Å, all of the Cu–Cu pairs at 3.62 Å, all of the Cu–Ni pairs at 3.77 Å and all of the Cu–Cu pairs at 6.19 Å)", "energy_meV_per_magnetic_atom": -214}, {"order": "spins opposed in half of the Cu–Ni pairs at 3.59 Å, all of the Cu–Cu pairs at 3.62 Å, all of the Cu–Ni pairs at 3.77 Å and none of the Cu–Cu pairs at 6.19 Å", "energy_meV_per_magnetic_atom": -209}, {"order": "spins opposed in half of the Cu–Ni pairs at 3.59 Å, all of the Cu–Cu pairs at 3.62 Å, half of the Cu–Ni pairs at 3.77 Å and none of the Cu–Cu pairs at 6.19 Å", "energy_meV_per_magnetic_atom": -165}, {"order": "Cu opposed to Ni (spins opposed in all of the Cu–Ni pairs at 3.59 Å, none of the Cu–Cu pairs at 3.62 Å, all of the Cu–Ni pairs at 3.77 Å and none of the Cu–Cu pairs at 6.19 Å)", "energy_meV_per_magnetic_atom": -110}, {"order": "parallel spins", "energy_meV_per_magnetic_atom": 0}]}, "ground_state": {"method": "r²SCAN+U", "program": "dft", "energy_above_hull_meV_per_atom": 78}, "notes_on_the_results": {"notes": ["By their coarse meshes of k-points, the list's energies can be several meV off.", "Spins are opposed in half of the Cu–Ni pairs at 3.57 Å and in all of the Cu–Cu pairs at 3.61 Å. The pairs that F bridges at over 140° are Cu–F–Cu at 3.61 Å (180°), all opposed; and Cu–F–Ni at 3.76 Å (180°), all opposed.", "This is the lowest state found from 11 collinear starts. The list's distances and energies, per Cu or Ni atom, are from rougher runs with fewer k-points, on the structure relaxed from parallel spins. With the two compared states relaxed and with the full k-points, this state lies 215 meV per Cu or Ni atom below parallel spins. The list leaves out further states, from −114 up. In the list, the state at 0 is a metal.", "In its magnetic order, a distortion strains the crystal by up to 0.3% and shifts atoms by up to 0.02 Å, which is averaged out in the structure that is given. Before that averaging, Ni has 6 F (2 at 1.89, 2 at 2.14 and 2 at 2.18 Å).", "The crystal has moments on Cu, which has no U, and in our tests on such compounds the gap in r²SCAN+U was typically a third of HSE06's."]}}